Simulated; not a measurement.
{"formula": "BiMnSn2Se5", "space_group": "Cmc2_1", "property": "plasma frequency and Fermi velocity", "method": {"name": "r²SCAN+rVV10", "program": "The DFT code and BoltzTraP2 26.3.1", "known_error": "In our tests on 28 metals, its plasma frequencies missed the measured ones by 13% in the median and were mostly too high, most of all in the magnets Fe and FeSn, at 1.7 and 2.6 times the measured."}, "notes": ["BoltzTraP2 interpolated the bands from 564 irreducible k-points. The sums over the Fermi surface are at 300 K, without spin–orbit coupling. The plasma frequency is Drude's, unscreened. All electrons are taken to have one mean free path λ, which isn't calculated. Correlations that make electrons heavier are left out.", "These are the figures of the magnetic order that is given, and can change much with that order.", "The remaining notes are on the crystal's structure and ground state.", "Without a U, r²SCAN+rVV10 can turn an insulating sulfide or selenide with moments into a metal, as r²SCAN did GaV₄S₈ in our tests, though most such metals had no gap in HSE06 either.", "r²SCAN+rVV10 can give a metal moments that are too large, or that the real one lacks, and can choose the wrong order."], "values": {"plasma_frequency_eV": 1.4, "rms_fermi_velocity_1e5_m_per_s": 2.47, "resistivity_times_mean_free_path_1e-16_ohm_m2": 65.9, "lowest_plasma_frequency_eV": 1.02, "highest_plasma_frequency_eV": 1.87, "resistivity_times_mean_free_path_along_best_axis_1e-16_ohm_m2": 39.8, "resistivity_times_mean_free_path_along_worst_axis_1e-16_ohm_m2": 116, "spin_polarisation_of_current_percent": 79}, "structure": {"cell": {"a": 4.079, "b": 18.445, "c": 12.831}, "sites": [["Bi", "4a", 0, 0.2032, 0], ["Mn", "4a", 0, 0.431, 0.3331], ["Sn", "4a", 0, 0.09, 0.3092], ["Sn", "4a", 0, 0.1434, 0.6547], ["Se", "4a", 0, 0.0321, 0.9369], ["Se", "4a", 0, 0.2895, 0.659], ["Se", "4a", 0, 0.2987, 0.3356], ["Se", "4a", 0, 0.354, 0.0029], ["Se", "4a", 0, 0.4764, 0.6967]], "relaxed_in": "r²SCAN+rVV10", "starting_structure": "a calculated one from the Alexandria database"}, "ground_state": {"method": "r²SCAN+rVV10", "program": "dft", "energy_above_hull_meV_per_atom": 101, "magnetic_order": "ferromagnetic"}, "notes_on_the_results": {"notes": ["The plasma frequency is 1.87 eV along a, 1.18 along c and 1.02 along b, with a root mean square of 1.40.", "The resistivity times λ is 39.8 × 10⁻¹⁶ Ω m² along a, 84.7 along c and 116 along b, with a harmonic mean of 65.9.", "The mean plasma frequency is 1.33 eV for the majority spin and 0.45 eV for the minority spin, which add in squares. In these sums the two spins have 0.30 and 0.03 states per eV and atom, with root-mean-square velocities of 2.46 and 2.54 × 10⁵ m/s. With one relaxation time, the current's spin polarisation is 79%, in favour of the majority spin."]}, "run_times": {"this_property": ["r²SCAN+rVV10 single point with band energies, 8 runs (18 atoms, 180 k-points, spin-polarised): from 76 s (bands at 48 k-points) to 5.7 min (bands at 282 k-points) on 16 vCPUs (AMD EPYC), summing to 31 min.", "BoltzTraP2, band interpolation and Boltzmann transport, 4 runs (18 atoms, 12 bands): from 3 s (48 irreducible k-points) to 5 s (564 irreducible k-points) on 4 vCPUs (AMD EPYC), summing to 16 s.", "Together these used 8.4 vCPU-hours."]}}